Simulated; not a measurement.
{"formula": "Ca3Ag2F8", "space_group": "P2/m", "property": "orbital make-up of the electronic states", "method": {"name": "r²SCAN, with Löwdin's projections of the states", "program": "our DFT code", "known_error": "In our tests on 61 crystals, our DFT code and VASP agreed within 0.05 eV on a centre and 1 point on a share nine times in ten, but another choice of orbitals often changes a share by 10 to 60% of itself, and typically moves a centre by 0.1 eV, or by 0.3 for an early metal's d and 0.7 for a metal's p."}, "notes": ["Our DFT code projects the states on free atoms' orbitals, made orthogonal by Löwdin's method, and our own script averages over energy, so counts and shares are approximate.", "A shell's centre is the mean energy of the middle 80% of its filled states, over all its element's atoms, and its marks are the means around their 10% and 90% points. Its count includes its share of the bonds, so a formally empty shell has one too.", "What a shell has below the lowest energy that is counted, as in the 2s bands of N, O and F, is left out, so its count can be short.", "Energies are from the valence-band top, and states are counted down to −12 eV. A shell may have gaps between its marks, so its centre is a mean and needn't be a level. Weight in a distant band can pull a mark far out, and the centre too.", "The shares of the highest filled and the lowest empty state are means over any states that are degenerate with them. Those within 0.3 eV can differ, since a flatter band nearby can outweigh that state.", "The empty d shell of Ca is projected on for the shares, and not for the counts.", "The d shell of Ca is wide enough to take in part of the neighbours' states, so its weight in the filled states can be too high.", "The remaining notes are on the crystal's structure and ground state.", "r²SCAN puts Cu's and Ag's filled d levels too high, so such a compound's gap is typically 1 to 2 eV too narrow, and can close."], "caution": "Some of these results are doubtful; see the notes after them.", "values": {"filled_shells": {"Ag 4d": {"electrons_per_atom": 9.9, "centre_eV": -1.07, "lower_mark_eV": -3.3, "upper_mark_eV": -0.2}, "F 2p": {"electrons_per_atom": 5.8, "centre_eV": -3.27, "lower_mark_eV": -4.2, "upper_mark_eV": -2.0}}, "shares_within_0.3_eV_of_the_valence_band_top_percent": {"Ag 4d": 79, "F 2p": 19, "the rest": 1}, "shares_within_0.3_eV_of_the_conduction_band_bottom_percent": {"F 2p": 11, "Ag 4d": 5, "Ca 3d": 1, "the rest": 83}, "shares_of_the_highest_filled_state_percent": {"Ag 4d": 80, "F 2p": 18, "Ca 3d": 1, "the rest": 1}, "shares_of_the_lowest_empty_state_percent": {"F 2p": 9, "Ag 4d": 6, "Ca 3d": 1, "the rest": 85}}, "structure": {"cell": {"a": 6.743, "b": 3.617, "c": 11.989, "beta": 126.42}, "sites": [["Ag", "2m", 0.2427, 0, 0.6221], ["Ca", "1a", 0, 0, 0], ["Ca", "2n", 0.2108, 0.5, 0.3151], ["F", "2m", 0.0171, 0, 0.3229], ["F", "2m", 0.313, 0, 0.2316], ["F", "2n", 0.0833, 0.5, 0.9201], ["F", "2n", 0.3637, 0.5, 0.5464]], "relaxed_in": "r²SCAN", "starting_structure": "a calculated one from the Alexandria database"}, "ground_state": {"method": "r²SCAN", "program": "our DFT code", "energy_above_hull_meV_per_atom": 106, "magnetic_order": "none"}, "notes_on_the_results": {"notes": ["The rest of the states lies in shells that aren't named, such as most elements' outer s, or in no orbital, as between the atoms. At the conduction-band bottom it is so large that the named shells are a poor description. Most metals' empty p shells aren't projected on, so their neighbours' counts and shares take in part of that weight.", "The remaining notes are on the crystal's structure and ground state.", "The crystal's relaxation moved far from the starting structure."]}, "run_times": {"this_property": ["Our DFT code, r²SCAN single point with density of states, 2 runs (13 atoms, 84 k-points, 810-point k-mesh for the density of states): 21 s each on 16 vCPUs (AMD EPYC).", "Of these, the runs added for the analysis of the shells (methods run: r²SCAN) used 5.6 vCPU-minutes.", "Of these, the runs added for the analysis of the band edges (methods run: r²SCAN) used 5.6 vCPU-minutes.", "A calculation may also rest on runs that weren't added for it."]}}